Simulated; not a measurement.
{"formula": "GaGeSb", "space_group": "P-3m1", "property": "surface energy and work function", "of": {"face": "(0 0 0 1)", "termination": "Ga, with Sb at 0.96 Å beneath it as cut"}, "method": {"name": "r²SCAN+rVV10 on a slab", "program": "dft", "known_error": "In our r²SCAN tests, work functions were 0.2 eV too low on average and up to 0.7 (37 faces of 16 crystals), and five elements' mean surface energies within 21% of measurement; compounds' are untested."}, "notes": ["The surface stress is rough: in our test on one face of a metal, it went from 0.8 to 1.9 N/m with the mesh and the thickness.", "The cut breaks 6.5 Ga–Ga (2.44 Å) bonds per nm², for the two new faces together.", "The slab is bare and stoichiometric. A learned potential (PET-OMat) chose its cut and starting positions, from which r²SCAN+rVV10 relaxed it. A reconstruction may have been missed, and no other thickness was tried.", "The values leave out spin–orbit coupling."], "structure": {"cell": {"a": 4.217, "c": 10.378}, "sites": [["Ga", "2c", 0, 0, 0.1177], ["Ge", "2d", "1/3", "2/3", 0.465], ["Sb", "2d", "1/3", "2/3", 0.2107]], "relaxed_in": "r²SCAN+rVV10", "starting_structure": "a calculated one from the Alexandria database", "slab": {"atoms": 24, "thickness_A": 20.8, "surface_cell": {"a": 4.22, "b": 7.3, "gamma": 90.0}}}, "values": {"surface_energy_J_per_m2": 1.02, "work_function_eV": 4.49, "tensile_surface_stress_averaged_over_directions_N_per_m": 0.3, "outer_atoms_move_out_from_slab_middle_A": {"Ga": {"least": -0.78, "greatest": 0.67}}}, "ground_state": {"method": "r²SCAN+rVV10", "program": "dft", "energy_above_hull_meV_per_atom": 83, "magnetic_order": "none"}, "notes_on_the_results": {"notes": ["Relaxing doubles the face's cell."]}, "run_times": {"this_property": ["The learned potential PET-OMat, first guess at the structure, which DFT may not use (6 atoms): 11 s on 4 vCPUs (AMD EPYC).", "The learned potential PET-OMat, screening and relaxations of candidate slabs, 3 runs (at most 112 atoms): from 36 s (1 face) to 4.1 min (14 faces) on 16 vCPUs (AMD EPYC), summing to 5.5 min.", "r²SCAN+rVV10 relaxation in a fixed cell, 4 runs (cell with vacuum): from 48 s (24 atoms, 36 k-points, 7 steps) to 5.5 min (48 atoms, 20 k-points, 13 steps) on 16 vCPUs (AMD EPYC), summing to 8.3 min.", "r²SCAN+rVV10 single point, 8 runs: from 20 s (6 atoms, 1,235 k-points) to 3.0 min (48 atoms, 42 k-points, cell with vacuum) on 16 vCPUs (AMD EPYC), summing to 7.2 min.", "Together these used 5.6 vCPU-hours.", "These runs were for 4 cuts of its faces together."]}}